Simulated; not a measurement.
{"formula": "V2MoZn", "space_group": "Cmmm", "property": "relaxed structure and formation energy", "method": {"name": "r²SCAN", "program": "dft", "known_error": "On magnetic metals in our tests, it missed measured formation enthalpies by 0.08 eV per atom and volumes by 2% on average. Its competing phases and elements may have used any of our builds. Put on one zero, their energies agreed within 0.13 meV per atom in nine of ten, but about one magnetic run in fifty ended in another state."}, "notes": ["A learned potential took the relaxation's first steps, and DFT finished it. No distortion of lower symmetry was looked for, except any that an order of spins or orbitals brings, so the crystal may be unstable against one.", "The hull is built from a list of measured and predicted phases of these elements, in the same method. Most of those were relaxed by a learned potential and then loosely by DFT, which in a few left the potential's cell as it was.", "In our tests the cohesive energies of 22 transition metals missed by 0.4 eV per atom on average, and a compound carries its elements' errors in proportion.", "The states at the Fermi level are averaged over about 0.1 eV.", "The formation energy is relative to bcc V, bcc Mo and hcp Zn.", "Our list of phases has no other structure of this formula, so none was compared.", "r²SCAN can give a metal moments that are too large, or that the real one lacks, and can choose the wrong order."], "values": {"formation_energy_eV_per_atom": -0.044, "energy_above_hull_meV_per_atom": 76, "cohesive_energy_eV_per_atom": 4.16, "band_gap_eV": 0.0, "states_at_fermi_level_per_eV_per_atom": 0.83, "unenhanced_sommerfeld_coefficient_mJ_per_K2_per_mol_of_atoms": 1.96, "density_g_per_cm3": 7.64, "volume_Å3_per_atom": 14.3, "magnetic_order": "antiferromagnetic", "kind_of_order_is_decided_in_this_method": true, "net_moment_μB_per_formula_unit": 0.0, "dimensions_of_bonding": 3, "is_polar": false, "nearest_neighbours_Å": {"Mo–Mo": 2.6, "V–V": 2.6, "Zn–Zn": 2.6}, "neighbours": {"V": "6 V (4 at 2.60 and 2 at 3.15 Å), 4 Zn (2 at 2.68 and 2 at 3.00 Å) and 4 Mo (2 at 2.71 and 2 at 3.03 Å)", "Mo": "6 Mo (4 at 2.60 and 2 at 3.15 Å) and 8 V (4 at 2.71 and 4 at 3.03 Å)", "Zn": "4 Zn at 2.60 Å and 8 V (4 at 2.68 and 4 at 3.00 Å)"}, "lowest_mixture_of_other_formulas": [{"formula": "V3Mo2", "space_group": "R-3m", "share_of_atoms": 0.625, "formation_energy_eV_per_atom": -0.121, "structure_is_by_analogy": true}, {"formula": "VZn2", "space_group": "I4/mmm", "share_of_atoms": 0.375, "formation_energy_eV_per_atom": -0.12, "structure_is_from": "Alexandria"}], "energy_above_that_mixture_meV_per_atom": 76}, "structure": {"cell": {"a": 3.154, "b": 4.145, "c": 8.746}, "sites": [["V", "4k", 0, 0, 0.2526], ["Mo", "2b", 0.5, 0, 0], ["Zn", "2c", 0.5, 0, 0.5]], "relaxed_in": "r²SCAN", "before_relaxation": {"source": "a calculated one from the Alexandria database", "space_group": "Cmmm", "cell": {"a": 3.112, "b": 4.195, "c": 8.785}, "sites": [["V", "4k", 0, 0, 0.2506], ["Mo", "2b", 0.5, 0, 0], ["Zn", "2c", 0.5, 0, 0.5]]}}, "run_times": {"relaxation_and_ground_state": ["The learned potential PET-OMat, first guess at the structure, which DFT may not use (4 atoms): 10 s on 4 vCPUs (Intel Xeon).", "r²SCAN single point, 19 runs: from 7 s (4 atoms, 216 k-points, spin-polarised) to 33 s (8 atoms, 512 k-points, spin-polarised, light settings) on 4 vCPUs, summing to 6.1 min.", "r²SCAN single point, 6 runs (8 atoms, spin-polarised): from 9 s (486 k-points, light settings) to 21 s (512 k-points, light settings) on 16 vCPUs, summing to 81 s.", "r²SCAN relaxation, 2 runs (4 atoms, 648 k-points): 11 s (7 steps) and 17 s (6 steps) on 4 vCPUs (Intel Xeon).", "r²SCAN relaxation, 3 runs: from 13 s (8 atoms, 324 k-points, spin-polarised, 6 steps) to 18 s (8 atoms, 704 k-points, spin-polarised, 5 steps) on 16 vCPUs (Intel Xeon), summing to 46 s.", "r²SCAN single point with band energies (8 atoms, 704 k-points, bands at 342 k-points, spin-polarised): 33 s on 16 vCPUs (Intel Xeon).", "Together these used 70 vCPU-minutes."]}}